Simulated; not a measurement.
{"reaction": "Mo(NtBu)2(NMe2)2 + SiH4 → Mo(NtBu)2H(NMe2) + SiH3(NMe2)", "what": "Exchange of NMe2 in bis(tert-butylimido)bis(dimethylamido)molybdenum with SiH4, giving the hydride and SiH3–NMe2, in the gas", "ligands": {"NtBu": "tert-butylimido", "NMe2": "dimethylamido"}, "about": "Each species is calculated as one uncharged molecule in vacuum, in its lowest form found, whatever its form in a real solid, liquid or vapour. Molecules are chosen to fill series, and some have never been made.", "series": ["Exchange of NMe2 in Mo(NtBu)2(NMe2)2 with a co-reactant, in the gas"], "method": {"program": "The DFT code, in Gaussian basis sets, with all electrons and scalar relativity (X2C).", "structures": "Shapes, conformers and spins were searched with the learned potential OrbMol-v2. The lowest few of each spin were then relaxed in PBE0-D3(BJ), which also gave the harmonic vibrations. That used x2c-TZVPPall on C and H, and the energies' basis on other atoms.", "energies": "Single points on those structures, each with a search for lower electronic states, in x2c-TZVPPall (quadruple zeta from K on) with added diffuse functions, and with no counterpoise correction. Open shells are unrestricted, and so is a singlet where that lowers it. Each species has the spin that is lowest in ωB97M-V, which is the main method. ωB97M(2) is a double hybrid.", "thermal_terms": "An ideal gas at 1 bar, of rigid rotors with PBE0-D3(BJ)'s unscaled harmonic vibrations. The entropy of modes under about 100 cm⁻¹ is damped by Grimme's formula. Only one conformer counts, so entropies and free energies of floppy molecules are rough. All the methods share these terms, and the spin–orbit shift.", "charges_and_bond_orders": "Intrinsic charges and spin populations come from the DFT code's own form of intrinsic atomic orbitals, and bond orders are Wiberg–Mayer indices in similar orbitals.", "spin_orbit_coupling": "Its shift is that of self-consistent two-component PBE0, in a triple-zeta basis with spin–orbit core potentials on heavy atoms. A light degenerate radical has its first-order lowering instead, and a free F, Cl or Br atom has its hydride's shift plus that lowering (an atom's from the DFT code's built-in PBE atom)."}, "check_against_measurements": "This reaction counts as unchecked, as the check had too few cases like it. On 30 measured exchange enthalpies (nearly all the mean, per ligand, of replacing all of a centre's halides, methyls or hydrides with HF or water), ωB97M-V is off by a mean of 5 kJ/mol (11%), and passes the marks that were set beforehand.", "check_of_the_search": "Of 139 random reactions that were searched again, with 2.5 times the effort and other random starts, 0 of 263 species and 2 of 32 saddles came out over 4 kJ/mol lower. The largest fall in a barrier was 41 kJ/mol (13%). The reaction enthalpies moved by a mean of 0.1 kJ/mol (0.04%). That leaves out 1 whose repeat hadn't ended.", "products_less_reactants": {"enthalpy_at_298_K_kJ_per_mol": {"ωB97M-V": 5.1, "PBE0-D3(BJ)": 17.2, "r²SCAN-D4": 21.4, "ωB97M(2)": 14.0}, "agreement": "The 4 values agree on its sign. They span 16 kJ/mol, or 323% of ωB97M-V's.", "its_parts_kJ_per_mol": {"ωB97M-V electronic energy": 3.7, "spin–orbit shift": 0.0, "PBE0-D3(BJ) zero-point energy": 5.3, "heating to 298 K": -3.9}, "PBE0-D3(BJ)_entropy_at_298_K_J_per_mol_K": 36, "ωB97M-V_Gibbs_energy_at_1_bar_kJ_per_mol": {"298 K": -6, "500 K": -15, "700 K": -25}, "D3(BJ)_dispersion's_part_of_PBE0's_value_kJ_per_mol": 12.3}, "barrier": {"path": "One step, in the reactant's spin, in which one molecule of silane passes a hydrogen to the centre and takes the ligand, through a four-membered ring. No other mechanism was searched, and one may be faster.", "search": "It's the lowest found in 128 tries with the learned potential OrbMol-v2, refined in ωB97M-V. It was followed downhill to both sides in ωB97M-V too.", "check_against_measurements": "This kind of step is unchecked, as the check had no such case. A check on 9 measured activation energies (of β-hydride elimination from alkyls of B, Al and Ga, and of the decay of SiH4, Si2H6 and GeH4) missed its marks, as only 5 gave a saddle in PBE0. With ωB97M-V added for such saddles, 9 of the same cases give one, and ωB97M-V is off by a mean of 10 kJ/mol (6.3%), and most on Si2H6, whose saddle lies under its products. Its changes between like molecules are 83% off, and too few are clear for a verdict.", "notes": ["PBE0-D3(BJ) gave no saddle here that could be followed down to both sides, so for this barrier the structures and vibrations of the saddle and the reactants are ωB97M-V's."], "from_the_separate_reactants_to_the_saddle_without_tunnelling": {"enthalpy_at_298_K_kJ_per_mol": {"ωB97M-V": 41.7, "PBE0-D3(BJ)": 34.2, "r²SCAN-D4": 39.2, "ωB97M(2)": 37.1}, "agreement": "The 4 values agree on its sign. They span 7 kJ/mol, or 18% of ωB97M-V's.", "its_parts_kJ_per_mol": {"ωB97M-V electronic energy": 38.9, "spin–orbit shift": 0.0, "ωB97M-V zero-point energy": 9.3, "heating to 298 K": -6.5}, "ωB97M-V_entropy_at_298_K_J_per_mol_K": -182, "ωB97M-V_Gibbs_energy_at_1_bar_kJ_per_mol": {"298 K": 96, "500 K": 132, "700 K": 168}, "D3(BJ)_dispersion's_part_of_PBE0's_value_kJ_per_mol": -31.8}, "saddle_in_ωB97M-V_with_PBE0's_charges_and_orders": {"imaginary_wavenumber_cm⁻¹": 226, "breaking": [{"bond": "Si–H", "length_Å": 1.684, "order": 0.52}, {"bond": "Mo–N", "length_Å": 2.199, "order": 0.44}], "forming": [{"bond": "Mo–H", "length_Å": 1.972, "order": 0.23}, {"bond": "N–Si", "length_Å": 1.927, "order": 0.5}], "moving_hydrogen's_intrinsic_charge_e": -0.26, "centre's_intrinsic_charge_e": 1.33, "atoms_Å": "Mo 0.000 0.000 0.000; C 0.791 3.039 2.132; C 1.808 2.074 1.519; C 2.753 1.547 2.600; C 2.608 2.774 0.419; N 1.090 0.958 0.948; H 0.193 2.529 2.887; H 0.117 3.418 1.363; H 1.300 3.883 2.600; H 3.459 0.834 2.173; H 3.316 2.366 3.050; H 2.190 1.042 3.385; H 1.945 3.113 -0.377; H 3.344 2.094 -0.011; H 3.136 3.637 0.826; C -2.820 2.468 -0.766; C -1.679 2.034 -1.688; C -2.232 1.543 -3.027; C -0.704 3.190 -1.905; N -1.000 0.925 -1.060; H -3.512 1.641 -0.604; H -2.427 2.779 0.201; H -3.368 3.301 -1.209; H -1.423 1.214 -3.680; H -2.908 0.703 -2.874; H -2.776 2.346 -3.527; H -0.316 3.541 -0.949; H -1.205 4.022 -2.402; H 0.136 2.873 -2.524; C 1.882 0.201 -2.546; N 1.499 -0.690 -1.453; C 2.702 -1.175 -0.765; H 2.537 -0.323 -3.251; H 0.991 0.532 -3.076; H 2.411 1.078 -2.166; H 3.335 -1.736 -1.459; H 2.427 -1.839 0.058; H 3.269 -0.343 -0.347; C -0.888 -0.933 2.751; N -1.248 -0.650 1.377; C -2.475 -1.317 0.990; H -0.031 -0.333 3.049; H -0.634 -1.991 2.904; H -1.727 -0.701 3.417; H -2.775 -1.018 -0.013; H -3.284 -1.058 1.683; H -2.367 -2.410 0.995; Si 0.444 -2.200 -2.017; H -0.073 -1.921 -0.439; H 1.650 -2.771 -2.714; H -0.423 -1.447 -2.949; H -0.304 -3.491 -1.836"}}, "rates": {"method": "Transition-state theory for this one path, with no tunnelling or recrossing, for a free precursor molecule in 100 Pa of the co-reactant. It's capped where the step or its reverse would outrun the collisions of hard spheres 5 Å across. It's the forward rate alone, in the high-pressure limit, so a small molecule at a reactor's pressure can be far slower, and a surface far faster. The rates aren't checked against measurements, and an error of 10 kJ/mol changes one 8-fold at 300 °C. The methods share their entropies, whose error can be tenfold too, and isn't in the spread.", "200 °C": {"log10_of_the_rate_per_s": {"ωB97M-V": -4.1, "PBE0-D3(BJ)": -3.3, "r²SCAN-D4": -3.8, "ωB97M(2)": -3.6}, "spread_across_methods_in_powers_of_ten": 0.8, "in_ωB97M-V": {"set_by": "the saddle", "ΔH_kJ_per_mol": 42, "log10_of_the_prefactor_of_exp(−ΔH/RT)_per_s": 0.5}}, "300 °C": {"log10_of_the_rate_per_s": {"ωB97M-V": -3.2, "PBE0-D3(BJ)": -2.5, "r²SCAN-D4": -2.9, "ωB97M(2)": -2.8}, "spread_across_methods_in_powers_of_ten": 0.7, "in_ωB97M-V": {"set_by": "the saddle", "ΔH_kJ_per_mol": 42, "log10_of_the_prefactor_of_exp(−ΔH/RT)_per_s": 0.7}}, "400 °C": {"log10_of_the_rate_per_s": {"ωB97M-V": -2.5, "PBE0-D3(BJ)": -1.9, "r²SCAN-D4": -2.3, "ωB97M(2)": -2.2}, "spread_across_methods_in_powers_of_ten": 0.6, "in_ωB97M-V": {"set_by": "the saddle", "ΔH_kJ_per_mol": 43, "log10_of_the_prefactor_of_exp(−ΔH/RT)_per_s": 0.8}}}, "species": [{"species": "Mo(NtBu)2(NMe2)2", "name": "bis(tert-butylimido)bis(dimethylamido)molybdenum", "formula": "C12H30MoN4", "spin": "singlet", "starts_relaxed": {"by the learned potential": 48, "by DFT, until clearly higher": 2}, "in_PBE0-D3(BJ)": {"bonds_to_the_centre": [{"ligand": "NtBu", "count": 2, "distances_Å": {"Mo–N": 1.74}, "bond_order": 1.79, "relaxed_force_constant_N_per_m": 644, "ligand's_intrinsic_charge_e": -0.41}, {"ligand": "NMe2", "count": 2, "distances_Å": {"Mo–N": 1.96}, "bond_order": 0.86, "relaxed_force_constant_N_per_m": 337, "ligand's_intrinsic_charge_e": -0.29}], "angles_degrees": {"N–Mo–N": [107, 113, 115]}, "centre's_charge_e": {"intrinsic": 1.4, "Bader": 2.31}, "dipole_moment_D": 0.23, "highest_filled_level_eV": -5.5, "orbital_gap_eV": 5.1, "zero_point_energy_kJ_per_mol": 1093.5, "entropy_at_298_K_J_per_mol_K": 685, "strongest_harmonic_infrared_bands_[cm⁻¹,km/mol]": [[1004, 252], [1273, 448], [2972, 558], [3009, 179], [3136, 180]], "atoms_Å": "Mo 0.000 0.000 0.000; C 0.527 2.240 3.073; C 1.573 1.736 2.079; C 2.737 1.087 2.828; C 2.086 2.891 1.222; N 0.970 0.745 1.237; H 0.146 1.413 3.674; H -0.312 2.692 2.543; H 0.962 2.986 3.743; H 3.481 0.713 2.123; H 3.219 1.808 3.491; H 2.381 0.248 3.429; H 1.261 3.358 0.683; H 2.809 2.527 0.490; H 2.569 3.648 1.844; C -0.408 3.009 -2.354; C -1.477 2.312 -1.512; C -1.924 3.222 -0.370; C -2.676 1.948 -2.387; N -0.927 1.102 -0.976; H 0.456 3.258 -1.737; H -0.074 2.354 -3.160; H -0.803 3.928 -2.793; H -2.662 2.714 0.252; H -1.072 3.486 0.259; H -2.367 4.141 -0.759; H -2.369 1.283 -3.195; H -3.120 2.845 -2.825; H -3.438 1.440 -1.794; C 0.950 -1.197 -2.595; N 1.220 -0.955 -1.200; C 2.496 -1.487 -0.791; H 0.898 -2.273 -2.811; H 0.004 -0.746 -2.888; H 1.744 -0.775 -3.228; H 2.531 -2.579 -0.912; H 2.694 -1.256 0.254; H 3.311 -1.065 -1.398; C -1.012 -1.836 2.160; N -1.269 -1.196 0.895; C -2.569 -1.529 0.369; H -0.045 -1.533 2.557; H -1.013 -2.931 2.062; H -1.785 -1.574 2.898; H -2.755 -1.002 -0.565; H -3.363 -1.260 1.081; H -2.658 -2.608 0.176"}}, {"species": "SiH4", "name": "silane", "formula": "H4Si", "smiles": "[SiH4]", "spin": "singlet"}, {"species": "Mo(NtBu)2H(NMe2)", "name": "bis(tert-butylimido)(dimethylamido)hydridomolybdenum", "formula": "C10H25MoN3", "spin": "singlet", "starts_relaxed": {"by the learned potential": 48, "by DFT, until clearly higher": 2}, "in_PBE0-D3(BJ)": {"bonds_to_the_centre": [{"ligand": "NtBu", "count": 2, "distances_Å": {"Mo–N": 1.734}, "bond_order": 1.84, "relaxed_force_constant_N_per_m": 663, "ligand's_intrinsic_charge_e": -0.38}, {"ligand": "H", "count": 1, "distances_Å": {"Mo–H": 1.716}, "bond_order": 0.78, "relaxed_force_constant_N_per_m": 200, "ligand's_intrinsic_charge_e": -0.25}, {"ligand": "NMe2", "count": 1, "distances_Å": {"Mo–N": 1.945}, "bond_order": 0.94, "relaxed_force_constant_N_per_m": 347, "ligand's_intrinsic_charge_e": -0.23}], "angles_degrees": {"H–Mo–N": [102, 110], "N–Mo–N": [113, 115]}, "centre's_charge_e": {"intrinsic": 1.23, "Bader": 2.12}, "dipole_moment_D": 2.14, "highest_filled_level_eV": -6.56, "orbital_gap_eV": 5.51, "zero_point_energy_kJ_per_mol": 899.0, "entropy_at_298_K_J_per_mol_K": 599, "strongest_harmonic_infrared_bands_[cm⁻¹,km/mol]": [[1273, 400], [1888, 148], [2994, 199], [3044, 149], [3135, 180]], "atoms_Å": "Mo 0.000 0.000 0.000; C 3.783 1.027 -1.111; C 2.868 -0.191 -1.239; C 2.676 -0.550 -2.711; C 3.463 -1.374 -0.480; N 1.591 0.140 -0.674; H 3.917 1.292 -0.060; H 4.764 0.818 -1.543; H 3.349 1.882 -1.629; H 2.017 -1.415 -2.807; H 2.223 0.284 -3.248; H 3.636 -0.786 -3.175; H 3.568 -1.133 0.579; H 2.816 -2.247 -0.570; H 4.447 -1.628 -0.879; C 0.217 -3.637 1.171; C -0.670 -3.053 0.072; C -0.194 -3.525 -1.299; C -2.123 -3.469 0.295; N -0.599 -1.621 0.144; H 1.253 -3.329 1.027; H 0.171 -4.728 1.156; H -0.112 -3.288 2.151; H -0.265 -4.612 -1.379; H 0.843 -3.231 -1.463; H -0.804 -3.077 -2.085; H -2.222 -4.555 0.247; H -2.764 -3.026 -0.469; H -2.470 -3.130 1.272; H -0.977 0.629 -1.263; C -1.157 0.695 2.677; N -0.241 1.053 1.617; C 0.632 2.141 2.000; H -1.805 1.545 2.926; H -0.615 0.413 3.589; H -1.788 -0.139 2.374; H 0.045 3.041 2.225; H 1.208 1.887 2.899; H 1.327 2.378 1.196"}}, {"species": "SiH3(NMe2)", "name": "(dimethylamino)silane", "formula": "C2H9NSi", "spin": "singlet", "starts_relaxed": {"by the learned potential": 16, "by DFT, until clearly higher": 1}, "in_PBE0-D3(BJ)": {"bonds_to_the_centre": [{"ligand": "H", "count": 2, "distances_Å": {"Si–H": 1.485}, "bond_order": 0.95, "relaxed_force_constant_N_per_m": 281, "ligand's_intrinsic_charge_e": -0.14}, {"ligand": "H", "count": 1, "distances_Å": {"Si–H": 1.497}, "bond_order": 0.89, "relaxed_force_constant_N_per_m": 265, "ligand's_intrinsic_charge_e": -0.17}, {"ligand": "NMe2", "count": 1, "distances_Å": {"Si–N": 1.717}, "bond_order": 0.89, "relaxed_force_constant_N_per_m": 412, "ligand's_intrinsic_charge_e": -0.34}], "angles_degrees": {"H–Si–H": [107, 111], "H–Si–N": [108, 115]}, "centre's_charge_e": {"intrinsic": 0.79, "Bader": 2.82}, "dipole_moment_D": 0.99, "highest_filled_level_eV": -6.41, "orbital_gap_eV": 6.18, "zero_point_energy_kJ_per_mol": 281.1, "entropy_at_298_K_J_per_mol_K": 327, "strongest_harmonic_infrared_bands_[cm⁻¹,km/mol]": [[968, 325], [2151, 180], [2220, 212], [2979, 172], [3036, 86]], "atoms_Å": "Si 0.000 0.000 0.000; H 1.005 0.355 1.035; H -0.252 1.139 -0.920; H 0.577 -1.113 -0.817; C -2.717 -0.408 0.069; N -1.474 -0.368 0.800; C -1.480 -1.180 1.992; H -3.546 -0.082 0.707; H -2.961 -1.416 -0.300; H -2.676 0.263 -0.791; H -0.539 -1.070 2.533; H -1.625 -2.249 1.778; H -2.289 -0.866 2.663"}}], "run_times": ["search over shapes, conformers and spins, with the learned potential OrbMol-v2, 4 runs (5 to 47 atoms): 10 to 820 s each on 4 vCPUs (AMD EPYC).", "PBE0-D3(BJ) relaxations and vibrations, in the DFT code, 2 runs (39 to 47 atoms): 554 to 870 s each on 16 vCPUs (AMD EPYC).", "single points in four functionals, with PBE0's charges and bond orders, in the DFT code, 3 runs (39 to 47 atoms): 231 to 431 s each on 16 vCPUs (AMD EPYC).", "PBE0-D3(BJ) relaxations and vibrations, in the DFT code, 2 runs (5 to 13 atoms): 10 to 25 s each on 4 vCPUs (AMD EPYC).", "single points in four functionals, with PBE0's charges and bond orders, in the DFT code, 3 runs (5 to 13 atoms): 12 to 33 s each on 4 vCPUs (AMD EPYC).", "PBE0 single points without and with spin–orbit coupling, in the DFT code, 4 runs (39 to 52 atoms): 31 to 233 s each on 16 vCPUs (AMD EPYC, Intel Xeon).", "PBE0 single points without and with spin–orbit coupling, in the DFT code, 3 runs (5 to 13 atoms): 2 to 5 s each on 4 vCPUs (AMD EPYC).", "search for the saddle point, with the learned potential OrbMol-v2, 2 runs (52 atoms): 4,263 to 6,720 s each on 4 vCPUs (AMD EPYC).", "PBE0-D3(BJ) saddle search and vibrations, in the DFT code (52 atoms): 1,498 s on 32 vCPUs (AMD EPYC).", "ωB97M-V saddle search, relaxations and vibrations, in the DFT code (52 atoms): 271 s on one H100.", "single points in four functionals, with PBE0's charges and bond orders, in the DFT code (52 atoms): 1,304 s on 32 vCPUs (Intel Xeon)."]}